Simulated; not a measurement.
{"formula": "RbGeF5", "space_group": "P4/mmm", "property": "effective masses", "method": {"name": "r²SCAN without spin–orbit coupling or phonons, as the bare bands' conductivity masses, averaged over each edge's carriers at 300 K", "program": "The DFT code and BoltzTraP2 26.3.1", "known_error": "We have no test on bands as narrow as its holes', whose masses depend strongly on the functional, and whose real carriers often hop as small polarons, while in our tests the electrons' masses of 12 semiconductors were 8% off HSE06's."}, "notes": ["A carrier's mass is the harmonic mean over directions.", "The distance to the next band is the least at one k-point, among the states within 0.1 eV of the edge.", "Values are capped at 50 mₑ. A heavier mass is only rough, and the interpolation's noise can make it far too light.", "The remaining notes are on the crystal's structure and ground state.", "The gap of a halide in r²SCAN is typically 25 to 35% too narrow, by our tests."], "caution": "The crystal's structure or ground state is in some doubt; see the notes after the results.", "values": {"electron_mass_mₑ": 0.68, "electron_masses_by_direction_mₑ": {"in the ab plane": 0.75, "along c": 0.56}, "electron_density_of_states_mass_mₑ": 0.67, "effective_density_of_conduction_states_at_300_K_per_cm3": 1.4e+19, "conduction_bottom_at": "Γ", "distance_to_the_next_conduction_band_eV": 2.94, "hole_mass_mₑ": 5.0, "hole_masses_by_direction_mₑ": {"in the ab plane": 3.4, "along c": "over 50"}, "hole_density_of_states_mass_mₑ": 9.7, "effective_density_of_valence_states_at_300_K_per_cm3": 7.6e+20, "valence_top_at": "Z", "distance_to_the_next_valence_band_eV": 0.52}, "structure": {"cell": {"a": 5.553, "c": 3.81}, "sites": [["Rb", "1a", 0, 0, 0], ["Ge", "1d", 0.5, 0.5, 0.5], ["F", "1c", 0.5, 0.5, 0], ["F", "4k", 0.2753, 0.2753, 0.5]], "relaxed_in": "r²SCAN", "starting_structure": "a calculated one from the Alexandria database"}, "ground_state": {"method": "r²SCAN", "program": "dft", "energy_above_hull_meV_per_atom": 20, "magnetic_order": "none"}, "notes_on_the_results": {"notes": ["The valence band comes within 0.02 eV of its top at Γ too.", "Holes, whose edge lies at Z: 3.36 mₑ in the ab plane and 2300 along c, with a harmonic mean of 5.03. Their band comes within 0.02 eV of that edge at Γ, where the gap counts as direct. Their density-of-states mass, with all bands and valleys, is 9.70 mₑ. At the edge's own wavevector, the next band lies 0.62 eV lower. Among the states within 0.1 eV of the edge, that vertical distance falls to about 0.52 eV.", "The remaining notes are on the crystal's structure and ground state.", "The crystal lies 20 meV per atom above another structure of this formula, one built by analogy with a form of RbCrF₅, in space group Pmc2_1."]}, "run_times": {"this_property": ["r²SCAN single point with band energies, 3 runs (7 atoms, 72 k-points): from 5 s (bands at 58 k-points) to 6 s (bands at 61 k-points) on 4 vCPUs (AMD EPYC), summing to 17 s.", "r²SCAN single point with band energies, 2 runs (7 atoms, 72 k-points, bands at 320 k-points): 6 s each on 16 vCPUs (AMD EPYC).", "BoltzTraP2, band interpolation and Boltzmann transport (7 atoms, 2 bands, 289 irreducible k-points): 5 s on 4 vCPUs (AMD EPYC).", "Together these used 4.7 vCPU-minutes."]}}